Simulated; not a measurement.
{"property": "adsorption energy", "adsorbate": "GeH4", "adsorbate_name": "germane", "adsorbate_formula": "H4Ge", "surface": "bare Pd(111)", "series": ["Adsorption of the hydrides of Ge, As, Se and Br on bare Pd(111), changing the element", "Adsorption of the compounds MH4 on bare Pd(111), changing the central atom M", "Adsorption of GeH4 on the close-packed faces of bare metals, changing the metal"], "definition": "The energy of the slab with one adsorbate, less those of the relaxed clean slab and the free adsorbate, so that a negative one means binding. It has no zero-point, thermal or spin–orbit term.", "method": "Plane-wave PAW DFT, with a dipole correction and Gaussian smearing of 0.2 eV, extrapolated to none. r²SCAN+rVV10 relaxed the slabs at a cutoff of 570 eV with a shifted 2×2 mesh, and their energies are single points with a shifted 3×3 mesh. rev-vdW-DF2, vdW-DF2 and RPBE each relaxed the lowest structure and its references again, with no search of its own (so a looser form may be lower in it) and with the slab scaled to its own lattice, at 510 eV (570 for vdW-DF2). The free adsorbate is in a box, at Γ with 0.01 eV of smearing. The DFT code's cutoffs are the middle of a smooth edge, and its single points have its search for lower electronic states. The slab's runs have no spin, though r²SCAN+rVV10 would lower the clean one's free energy at this smearing by 0.43 eV by making it magnetic, which is probably an artefact.", "slab": "The slab was cut from the bulk crystal, with 4 atomic layers. The lowest 2 are held at the bulk's places. Its cell has 64 Pd, and one adsorbate on one side, which is 0.95 per nm².", "search": "The learned potential PET-MAD with D3 and another learned potential proposed poses from 208 starts and 48 further moves. DFT took a few steps in 6 trials, and went on to relax 3. The search was for the whole molecule, and didn't look for its reactions, whose products may lie much lower. Starts were put in contact, so a barrier may lie between the gas and a structure here.", "known_errors": "Against 21 measured energies of atoms, CH₃, CO and NO on late transition metals, most at a higher coverage than ours, r²SCAN+rVV10 failed our check. It missed them by 0.55 eV on average (23% of their mean), always binding too strongly, and changes between like cases by 0.14 eV (38%). The other methods' errors in the energies were 20% in rev-vdW-DF2, 8% in vdW-DF2 and 8% in RPBE. For CO and NO alone r²SCAN+rVV10's error was 51%, and it put CO on another site on 4 of 5 metals where it is measured on top. None of those adsorbates had Ge. Against the RPA on its own structures, on Cu, Ru, Mo and TiN, r²SCAN+rVV10 bound molecules more strongly by 0.42 eV on average (44%, in 38 cases), and atoms and radicals by 0.45 eV (12%, in 17). rev-vdW-DF2 did so by 21% and 13%. In 70 random cases, two searches that were at least as thorough as this one differed by over 0.05 eV in five (by up to 1.2 eV, or about 50%), and in a sixth only one of them found a minimum with the molecule whole. So a lower structure is missed in a few per cent or more. In 25 cases, 1.3 to 2 times the area moved the energy by 0.02 eV on average (1%), and 0.19 at most. On ten metallic faces two more held layers moved CO's and O's energies by 0.06 eV on average (2%), and by 0.13 at most.", "outcome": "No start stayed whole when DFT relaxed it, even one that began with no bond to the surface, so there is no value for the whole adsorbate. The rest is for the lowest product of those starts or of the same at other sites, which needn't be the lowest that there is.", "energy_of_that_product_eV": {"r²SCAN+rVV10": -3.93, "rev-vdW-DF2": -3.55, "vdW-DF2": -2.26, "RPBE": -2.7}, "agreement": "The 4 functionals agree on the sign. They span 1.67 eV, or 42% of r²SCAN+rVV10's value.", "in_r²SCAN+rVV10": {"geometry": {"about": "A bond here is a distance within 0.4 Å of the sum of two covalent radii, or 0.3 Å with H.", "binding": "It is split into GeH (bonded to the surface's Pd) and 3 × H (bonded to the surface's Pd). Within the adsorbate 3 Ge–H bonds opened.", "bonds_to_the_surface": {"adsorbate Ge (which had bonds to 4 H) to surface Pd": {"ang": [2.34, 2.34, 2.34], "bond_index_ICOBI": [0.6, 0.6, 0.6]}, "adsorbate H (which had bonds to 1 Ge) to surface Pd": {"ang": [1.78, 1.78, 1.79, 1.79, 1.8, 1.8, 1.82, 1.83, 1.83], "bond_index_ICOBI": [0.25, 0.25, 0.25, 0.25, 0.25, 0.25, 0.23, 0.22, 0.22]}}, "height_of_its_lowest_Ge_over_the_outermost_Pd_ang": 1.72, "its_most_changed_bonds_free_and_adsorbed_ang": {"Ge–H": [[1.52, 1.539]]}, "largest_move_in_the_slab_but_for_H_ang": {"Pd": 0.08}, "shortest_distance_to_its_periodic_images_ang": 5.33}, "rVV10's_term_within_the_whole_eV": -0.36, "bader_charges_e": {"net_on_the_adsorbate's_atoms": 0.26, "at_its_closest_bonds_before_and_after": {"adsorbate Ge (which had bonds to 4 H)": [1.32, 0.85], "adsorbate H (which had bonds to 1 Ge)": [-0.33, -0.11], "surface Pd": [-0.03, -0.1]}}, "dipole_of_the_free_adsorbate_debye": 0.0, "work_function_clean_and_covered_eV": [5.33, 4.99], "d_band_centre_of_the_clean_site_from_the_fermi_level_eV": {"Pd": -1.82}, "structure": {"about": "In Å, from the slab's nearest atom, with z along the outward normal.", "cell_ang": [[11.004, 0.0, 0.0], [-5.502, 9.529, 0.0], [0.0, 0.0, 24.0]], "adsorbate": ["Ge -1.41 -3.99 1.71", "H -4.23 -5.63 0.84", "H -1.40 -0.72 0.84", "H 1.40 -5.61 0.86", "H -1.41 -3.99 3.25"], "nearest_atoms_of_the_slab": ["Pd 0.00 0.00 0.00", "Pd -4.16 -7.20 0.00", "Pd -2.81 0.00 0.01", "Pd -5.56 -4.77 0.01", "Pd 1.35 -7.20 0.01", "Pd 2.75 -4.77 0.01", "Pd 0.00 -4.80 0.04", "Pd -2.82 -4.81 0.04", "Pd -1.41 -2.36 0.04", "Pd -1.41 2.36 -0.03", "Pd 1.39 -2.38 -0.02", "Pd -1.40 -7.21 -0.02", "Pd -4.20 -2.38 -0.02", "Pd -5.53 -6.37 -2.28", "Pd -1.40 0.77 -2.28", "Pd 2.72 -6.37 -2.28", "Pd -0.03 -1.61 -2.27", "Pd -2.78 -6.37 -2.27", "Pd -4.15 -3.99 -2.27", "Pd -2.78 -1.61 -2.27", "Pd -0.03 -6.37 -2.27", "Pd 1.35 -3.99 -2.27"]}}, "as_the_other_functionals_relaxed_it": {"rev-vdW-DF2": {"lattice_longer_by_percent": 0.6, "bond_from_its_Ge_to_Pd_ang": 2.36}, "vdW-DF2": {"lattice_longer_by_percent": 5.1, "bond_from_its_Ge_to_Pd_ang": 2.42}, "RPBE": {"lattice_longer_by_percent": 2.3, "bond_from_its_Ge_to_Pd_ang": 2.38}}, "orbital_levels_from_the_vacuum_eV": {"about": "An empty level within 1.2 eV of the vacuum is left out.", "r²SCAN+rVV10": {"free_adsorbate": {"highest_filled": -8.66}}}, "runs_below": "They are those on the slab with its adsorbate, and any that ran out of memory. The references' had like inputs, and are left out with their warnings. The first steps were stopped after six on purpose, which the DFT code can call a failure.", "run_times": ["relaxations with a learned potential, and not DFT (69 atoms): 24 s on one shared H100.", "search for poses with the learned potential PET-MAD-S 1.6.0 and D3 (69 atoms): 632 s on 16 vCPUs (AMD EPYC).", "r²SCAN+rVV10 first steps from several poses in the DFT code, 2 runs (69 atoms): 758 to 1,436 s each on 8 vCPUs (Intel Xeon).", "r²SCAN+rVV10 relaxation, 2 runs (69 atoms): 354 to 683 s each on 8 vCPUs (AMD EPYC, Intel Xeon).", "r²SCAN+rVV10 single point, 2 runs (69 atoms): 489 to 1,035 s each on 8 vCPUs (AMD EPYC, Intel Xeon).", "rev-vdW-DF2 relaxation (69 atoms): 258 s on 8 vCPUs (Intel Xeon).", "rev-vdW-DF2 single point (69 atoms): 265 s on 8 vCPUs (Intel Xeon).", "vdW-DF2 relaxation (69 atoms): 150 s on 8 vCPUs (AMD EPYC).", "vdW-DF2 single point (69 atoms): 128 s on 8 vCPUs (Intel Xeon).", "RPBE relaxation (69 atoms): 90 s on 8 vCPUs (AMD EPYC).", "RPBE single point (69 atoms): 114 s on 8 vCPUs (Intel Xeon)."]}